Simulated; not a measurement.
{"formula": "AmMgH4", "space_group": "Cmc2_1", "property": "band gap", "method": {"name": "HSE06, without phonons or spin–orbit coupling", "program": "our DFT code", "known_error": "We have no test on such magnets, and in our tests on four magnetic dioxides of actinides HSE06 missed the measured gap by 0.3 eV on average."}, "notes": ["The least direct gap is taken within one spin.", "With americium this gap may depend on the code: in our one test, of its diiodide, VASP's was 0.4 eV narrower than our DFT code's.", "HSE06's band edges were sought on its k-mesh, at points where the ground state's bands lie at or near their edges, and where its own levels pointed to a narrower gap. So a place that symmetry doesn't fix is usually taken from those bands, and is only rough.", "HSE06 with spin–orbit coupling isn't set up here for magnets.", "Spin–orbit coupling, which is left out, splits a partly filled f shell, and may change this gap markedly.", "Coordinates of k are in the reciprocal axes of the conventional cell.", "The remaining notes are on the crystal's structure and ground state.", "Nearly all the compounds of Am from which the hull is built are copies of like elements' compounds, so a missing competing phase is likelier than usual.", "A partly filled 5f shell has several states in r²SCAN, and a calculation can end in one that is up to 0.1 eV per atom above the lowest, with another gap and another ranking of the magnetic orders. In our tests, r²SCAN's volumes for metals with moments on americium ran from 4 to 15% too large. In our tests against measurement, r²SCAN bound trivalent americium too weakly, by about 0.8 eV for each Am atom, and tetravalent by 0.4. So it can make americium divalent where it really isn't.", "The ground state's moments on americium are the spins alone, without the orbital moments that spin–orbit coupling brings. In trivalent americium, the usual kind, the orbital moment cancels the spin, so americium may really have no moment.", "DFT can miss strong correlation in the 5f bands of americium, so the real states at the Fermi level may be quite different.", "r²SCAN can give a metal moments that are too large, or that the real one lacks, and can choose the wrong order."], "values": {"band_gap_eV": 0.2, "gap_type": "indirect", "valence_top_at": "zone-boundary point k = (0, 1, 0)", "conduction_bottom_at": "near k = (0.33, 0, 0)", "least_direct_gap_eV": 0.98, "least_direct_gap_at": "near k = (0.33, 0, 0)", "band_gap_with_spin_orbit_eV": null}, "structure": {"cell": {"a": 3.78, "b": 12.804, "c": 5.604}, "sites": [["Am", "4a", 0, 0.1518, 0], ["Mg", "4a", 0, 0.4184, 0.0538], ["H", "4a", 0, 0.0549, 0.6211], ["H", "4a", 0, 0.2965, 0.2528], ["H", "4a", 0, 0.3314, 0.7782], ["H", "4a", 0, 0.4501, 0.4143]], "relaxed_in": "r²SCAN", "starting_structure": "a guess, made by putting other elements into another crystal's structure, with its cell estimated from like compounds, by learned potentials and a fit to DFT's volumes"}, "ground_state": {"method": "r²SCAN", "program": "our DFT code", "energy_above_hull_meV_per_atom": 4, "band_gap_eV": 0.0, "band_gap_with_spin_orbit_eV": 0.0, "magnetic_order": "ferromagnetic"}, "notes_on_the_results": {"notes": ["Both edges belong to the majority spin.", "The remaining notes are on the crystal's structure and ground state.", "Spin–orbit coupling takes the ground state's density of states at the Fermi level from 0.07 to 0.15 per eV per atom."]}, "run_times": {"this_property": ["Our DFT code, HSE06 single point with band energies, 4 runs (12 atoms, 144 k-points, spin-polarised): from 2.6 min (bands at 8 k-points) to 6.0 min (bands at 4 k-points) on 16 vCPUs, summing to 16 min.", "Our DFT code, PBEsol+U single point, 2 runs (12 atoms, 36 k-points, spin-polarised): 11 to 18 s each on 4 vCPUs (Intel Xeon).", "Our DFT code, PBEsol+U search for the lowest filling of the orbitals (12 atoms, 36 k-points, spin-polarised, light settings): 8 s on 4 vCPUs (Intel Xeon).", "Together these used 4.4 vCPU-hours."]}}